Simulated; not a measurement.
{"formula": "SrCaP2", "space_group": "P-62m", "property": "Seebeck coefficient against doping and temperature", "of": {"carriers": "holes"}, "method": {"name": "Boltzmann equation at a constant relaxation time, on r²SCAN's bands with spin–orbit coupling and without rVV10", "program": "The DFT code and BoltzTraP2 26.3.1", "known_error": "In our tests on 18 doped crystals with gaps under 1 eV in r²SCAN, it missed 76 measured coefficients by 24 μV/K in the median, and nine in ten by under 100."}, "notes": ["BoltzTraP2 interpolated the bands from 175 k-points that symmetry leaves distinct, and misses further points near the edges by about 1 meV.", "Each mass is that of one parabolic band with as many holes and the same conductivity or Seebeck coefficient. Those are of the holes alone, and count the undoped crystal's own among them.", "The values without an axis are for grains of all orientations side by side.", "While one sign of carrier conducts, the coefficient depends on how the relaxation time changes with energy, and not on its length. The second set of values has scattering in proportion to the density of states, which in doped crystals missed measurements by more, nearly always falling short, and sometimes had the wrong sign.", "The highest power factor is sought among the dopings of 10¹⁷ to 10²¹ per cm³ that give the coefficient the carriers' own sign, and leave the Fermi level within 0.5 eV of the gap.", "Doping only moves the Fermi level in the static crystal's bands, which is crude at 10²¹ per cm³. Phonon drag and polarons are left out, and whether the crystal can be so doped or so heated isn't calculated."], "caution": "Some of these results are doubtful; see the notes after them.", "values": {"net_doping_per_cm3": [1e+18, 1e+19, 1e+20, 1e+21], "seebeck_coefficient_microvolt_per_K": {"300 K": [472, 280, 118, 33], "600 K": [567, 379, 194, 63], "900 K": [41, 398, 245, 87]}, "seebeck_coefficient_with_scattering_by_density_of_states_microvolt_per_K": {"300 K": [387, 202, 72, 6], "600 K": [495, 305, 132, 15], "900 K": [200, 345, 177, 28]}, "seebeck_coefficient_by_axis_microvolt_per_K": {"a": {"300 K": [472, 280, 119, 33], "600 K": [575, 380, 195, 64], "900 K": [457, 430, 245, 87]}, "c": {"300 K": [471, 279, 118, 32], "600 K": [558, 378, 194, 61], "900 K": [-175, 363, 244, 87]}}, "conductivity_over_relaxation_time_1e18_per_ohm_m_s": {"300 K": [0.046, 0.46, 4.3, 31], "600 K": [0.042, 0.42, 4.0, 30], "900 K": [0.13, 0.39, 3.6, 27]}, "conductivity_over_relaxation_time_by_axis_1e18_per_ohm_m_s": {"a": {"300 K": [0.037, 0.36, 3.4, 25], "600 K": [0.033, 0.33, 3.2, 24], "900 K": [0.069, 0.3, 2.8, 21]}, "c": {"300 K": [0.066, 0.65, 6.1, 44], "600 K": [0.06, 0.59, 5.6, 41], "900 K": [0.26, 0.56, 5.0, 37]}}, "undoped_seebeck_coefficient_microvolt_per_K": {"600 K": -163, "900 K": -133}, "undoped_seebeck_coefficient_with_scattering_by_density_of_states_microvolt_per_K": {"600 K": 27, "900 K": 73}, "undoped_seebeck_coefficient_by_axis_microvolt_per_K": {"a": {"600 K": 528, "900 K": 399}, "c": {"600 K": -427, "900 K": -331}}, "undoped_conductivity_over_relaxation_time_1e18_per_ohm_m_s": {"600 K": 0.006, "900 K": 0.13}, "undoped_conductivity_over_relaxation_time_by_axis_1e18_per_ohm_m_s": {"a": {"600 K": 0.0025, "900 K": 0.054}, "c": {"600 K": 0.013, "900 K": 0.29}}, "undoped_carriers_of_each_sign_per_cm3": {"600 K": 6.2e+16, "900 K": 1.5e+18}, "fermi_level_below_the_valence_band_top_eV": {"300 K": [-0.07, -0.01, 0.09, 0.33], "600 K": [-0.21, -0.09, 0.05, 0.31], "900 K": [-0.31, -0.19, 0.0, 0.29]}, "conductivity_mass_in_electron_masses": {"300 K": [0.61, 0.61, 0.65, 0.91], "600 K": [0.67, 0.68, 0.71, 0.95], "900 K": [0.76, 0.76, 0.79, 1.1]}, "seebeck_mass_in_electron_masses": {"300 K": [0.84, 0.87, 0.95, 1.1], "600 K": [0.95, 0.95, 0.98, 1.1], "900 K": [0.99, 0.99, 1.0, 1.0]}, "highest_power_factor_over_relaxation_time_1e10_W_per_m_K2_s": {"300 K": 6.1, "600 K": 16, "900 K": 26}, "doping_at_that_power_factor_per_cm3": {"300 K": 9e+19, "600 K": 2e+20, "900 K": 3e+20}, "seebeck_coefficient_at_that_power_factor_microvolt_per_K": {"300 K": 123, "600 K": 139, "900 K": 154}, "gap_of_these_bands_eV": 0.73}, "structure": {"cell": {"a": 7.794, "c": 5.924}, "sites": [["Sr", "3f", 0.3618, 0, 0], ["Ca", "3g", 0.6927, 0, 0.5], ["P", "2e", 0, 0, 0.194], ["P", "4h", "1/3", "2/3", 0.3093]], "relaxed_in": "r²SCAN+rVV10", "starting_structure": "a calculated one, made by putting other elements into a structure from the Materials Project or the Crystallography Open Database and relaxing it with the learned potential PET-OMat"}, "ground_state": {"method": "r²SCAN+rVV10", "program": "dft", "energy_above_hull_meV_per_atom": 0, "magnetic_order": "none"}, "notes_on_the_results": {"notes": ["The undoped crystal's own electrons and holes change the coefficient by 10 μV/K or more up to 10¹⁹ per cm³ at 900 K, and the second set's often at heavier doping and lower temperature too. Those values hang on the gap, and on giving electrons and holes the same relaxation time. r²SCAN usually makes a gap too narrow. HSE06 gives these bands a gap of 1.11 eV.", "The bands have a gap of 0.73 eV, against a gap of 0.74 eV without spin–orbit coupling.", "Within 0.3 eV of their top, the valence bands have maxima at Γ (one valley) and at Γ (one valley, 0.03 eV lower).", "The undoped values hang on the gap, and the coefficient above all on the assumption that electrons and holes have the same relaxation time. At 600 and 900 K the two sets disagree even in its sign, so the bands alone don't settle it. At 600 K they hold only for a perfect crystal, since a real one's defects can outnumber so few carriers. At 300 K the gap is too wide for the sums to give them.", "The remaining notes are on the crystal's structure and ground state.", "At its size, the gap in r²SCAN+rVV10 is typically 20 to 40% too narrow, by our tests, and can be under half the real one."]}, "run_times": {"this_property": ["r²SCAN single point, 2 runs (12 atoms): 8 s (36 k-points) and 18 s (175 k-points) on 4 vCPUs (AMD EPYC).", "r²SCAN single point with band energies (12 atoms, 96 k-points, bands at 65 k-points): 12 s on 16 vCPUs (AMD EPYC).", "r²SCAN single point with band energies, 2 runs (12 atoms, 96 k-points): 12 s (bands at 6 k-points) and 19 s (bands at 22 k-points) on 4 vCPUs (AMD EPYC).", "r²SCAN+SOC single point with band energies, 3 runs (12 atoms, 80 k-points): from 16 s (bands at 20 k-points) to 60 s (bands at 103 k-points) on 16 vCPUs (AMD EPYC), summing to 2.2 min.", "BoltzTraP2, band interpolation and Boltzmann transport (12 atoms, 18 bands, 175 irreducible k-points): 5 s on 4 vCPUs (AMD EPYC).", "BoltzTraP2, band interpolation and search for valleys (12 atoms, 18 bands, 175 irreducible k-points): 3 s on 4 vCPUs (AMD EPYC).", "Together these used 42 vCPU-minutes."]}}